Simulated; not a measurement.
{"formula": "ZnTiTeO6", "space_group": "P-31c", "property": "phonon spectrum", "method": {"name": "harmonic phonons by finite displacements in r²SCAN", "program": "The DFT code for the forces and phonopy 4.13 for the interpolation, with our own scripts for the force constants and sums", "known_error": "In our tests of r²SCAN on insulators without moments, the highest optical frequency at Γ, without any longitudinal shift, was typically 1.3% from the measured one (91 crystals) and the entropy at 298 K 1.2% (62), with nine in ten within about 6 and 4%, but one soft polar mode was 30% too low."}, "notes": ["The force constants are from frozen waves at 4 distinct wavevectors, on a superlattice that is at least 10 Å across.", "The LO–TO splitting is from Born charges and ε∞ found by perturbation theory with r²SCAN.", "The optical frequencies at Γ are without the shift of the longitudinal modes.", "The sums over the modes are given whether or not the crystal survives to each temperature, and leave out anharmonicity and thermal expansion.", "An instability between the calculated wavevectors could be missed, as could a weak one to a uniform strain.", "The Debye temperature is that of a Debye spectrum with the same mean frequency, and can lie far from the usual one, which rests on the sound waves.", "The dispersion's lines are in the reciprocal axes of the conventional cell, and run from Γ up to the wave that doubles the primitive cell. A point with * is interpolated, which is least sure for the lowest branches, and can make a real mode imaginary. At ζ = 0 the longitudinal modes have their shift for that direction.", "The values leave out spin–orbit coupling.", "The remaining notes are on the crystal's structure and ground state.", "The gap in r²SCAN is typically 20 to 30% too narrow, by our tests."], "values": {"has_imaginary_modes": false, "highest_frequency_cm-1": 742, "optical_frequencies_at_gamma_cm-1": [71, 71, 89, 97, 119, 119, 138, 138, 150, 160, 183, 231, 231, 275, 283, 283, 317, 318, 318, 336, 336, 364, 364, 368, 368, 370, 401, 450, 450, 459, 459, 492, 492, 503, 503, 513, 530, 568, 568, 586, 586, 602, 646, 646, 648, 654, 669, 669, 679, 680, 722], "highest_longitudinal_frequency_at_gamma_cm-1": 742, "frequencies_at_zone_boundary_cm-1": {"A": [46, 46, 46, 46, 94, 94, 118, 118, 130, 130, 130, 130, 199, 199, 254, 254, 254, 254, 293, 293, 330, 330, 330, 330, 366, 366, 366, 366, 389, 389, 456, 456, 456, 456, 499, 499, 499, 499, 539, 539, 573, 573, 573, 573, 652, 652, 659, 659, 659, 659, 678, 678, 718, 718], "M": [75, 91, 101, 104, 107, 113, 114, 120, 129, 140, 140, 178, 197, 204, 234, 247, 248, 264, 276, 287, 312, 317, 322, 327, 332, 351, 358, 361, 404, 425, 446, 457, 480, 494, 496, 498, 517, 531, 549, 569, 592, 597, 600, 606, 607, 631, 652, 664, 665, 681, 687, 691, 695, 723], "L": [91, 91, 99, 99, 106, 106, 121, 121, 134, 134, 157, 157, 199, 199, 236, 236, 262, 262, 283, 283, 313, 313, 327, 327, 338, 338, 358, 358, 415, 415, 452, 452, 485, 485, 496, 496, 534, 534, 556, 556, 576, 576, 606, 606, 640, 640, 644, 644, 679, 679, 689, 689, 707, 707]}, "dispersion_cm-1": {"(ζ, 0, 0)": {"ζ = 0": [0, 0, 0, 71, 71, 89, 97, 119, 120, 138, 150, 152, 160, 183, 231, 231, 275, 283, 283, 317, 318, 336, 336, 362, 364, 368, 368, 370, 383, 401, 450, 459, 459, 489, 492, 492, 503, 513, 530, 568, 568, 580, 586, 602, 646, 646, 648, 654, 654, 669, 679, 680, 722, 742], "ζ = 1/4*": [48, 62, 88, 91, 108, 114, 117, 122, 126, 131, 141, 147, 166, 170, 234, 245, 258, 270, 284, 302, 326, 328, 329, 343, 350, 363, 365, 371, 400, 414, 443, 458, 477, 485, 494, 501, 516, 516, 532, 570, 580, 588, 591, 600, 626, 648, 655, 660, 661, 666, 684, 687, 704, 734], "ζ = 1/2": [75, 91, 101, 104, 107, 113, 114, 120, 129, 140, 140, 178, 197, 204, 234, 247, 248, 264, 276, 287, 312, 317, 322, 327, 332, 351, 358, 361, 404, 425, 446, 457, 480, 494, 496, 498, 517, 531, 549, 569, 592, 597, 600, 606, 607, 631, 652, 664, 665, 681, 687, 691, 695, 723]}, "(ζ, ζ, 0)": {"ζ = 0": [0, 0, 0, 71, 71, 89, 97, 119, 120, 138, 150, 152, 160, 183, 231, 231, 275, 283, 283, 317, 318, 336, 336, 362, 364, 368, 368, 370, 383, 401, 450, 459, 459, 489, 492, 492, 503, 513, 530, 568, 568, 580, 586, 602, 646, 646, 648, 654, 654, 669, 679, 680, 722, 742], "ζ = 1/3*": [95, 95, 111, 111, 115, 118, 123, 123, 125, 126, 167, 167, 199, 199, 231, 246, 246, 261, 281, 281, 306, 306, 335, 335, 343, 343, 348, 363, 407, 420, 451, 456, 462, 462, 514, 514, 523, 527, 564, 564, 597, 597, 601, 609, 610, 610, 648, 648, 686, 686, 693, 695, 695, 711], "ζ = 1/2": [75, 91, 101, 104, 107, 113, 114, 120, 129, 140, 140, 178, 197, 204, 234, 247, 248, 264, 276, 287, 312, 317, 322, 327, 332, 351, 358, 361, 404, 425, 446, 457, 480, 494, 496, 498, 517, 531, 549, 569, 592, 597, 600, 606, 607, 631, 652, 664, 665, 681, 687, 691, 695, 723]}, "(0, 0, ζ)": {"ζ = 0": [0, 0, 0, 71, 71, 97, 119, 119, 124, 138, 138, 160, 183, 203, 231, 231, 275, 283, 283, 317, 318, 318, 336, 336, 364, 364, 368, 368, 370, 401, 450, 450, 459, 459, 492, 492, 503, 503, 530, 550, 568, 568, 586, 586, 646, 646, 648, 654, 669, 669, 679, 680, 712, 722], "ζ = 1/4*": [24, 24, 52, 64, 64, 99, 121, 123, 123, 136, 136, 142, 192, 203, 238, 238, 273, 273, 280, 308, 323, 323, 334, 334, 365, 365, 368, 368, 377, 398, 451, 451, 459, 459, 494, 494, 503, 503, 533, 547, 569, 569, 581, 581, 649, 651, 651, 654, 666, 666, 678, 680, 714, 721], "ζ = 1/2": [46, 46, 46, 46, 94, 94, 118, 118, 130, 130, 130, 130, 199, 199, 254, 254, 254, 254, 293, 293, 330, 330, 330, 330, 366, 366, 366, 366, 389, 389, 456, 456, 456, 456, 499, 499, 499, 499, 539, 539, 573, 573, 573, 573, 652, 652, 659, 659, 659, 659, 678, 678, 718, 718]}}, "density_of_states": {"bin_width_cm-1": 40, "percent_of_modes": [0, 2, 11, 8, 4, 2, 7, 5, 9, 4, 3, 6, 7, 5, 7, 4, 8, 7, 1]}, "mean_frequency_cm-1": 388, "mean_frequency_by_element_cm-1": {"Zn": 129, "Ti": 305, "Te": 245, "O": 469}, "debye_temperature_of_the_mean_frequency_K": 744, "widest_gap_cm-1": 15, "branch_groups": [{"branches": 14, "range_cm-1": [0, 204], "kinetic_energy_percent": {"Zn": 42, "Te": 28, "Ti": 15, "O": 15}}, {"branches": 16, "range_cm-1": [217, 427], "kinetic_energy_percent": {"O": 77, "Ti": 17}}, {"branches": 24, "range_cm-1": [442, 742], "kinetic_energy_percent": {"O": 90}}], "zero_point_energy_meV_per_atom": 72.1, "vibrational_free_energy_meV_per_atom": {"50 K": 72, "100 K": 71, "200 K": 62, "298 K": 47, "600 K": -34, "1000 K": -196}, "vibrational_entropy_J_per_K_mol_atoms": {"50 K": 1.2, "100 K": 4.4, "200 K": 11.5, "298 K": 18.0, "600 K": 32.6, "1000 K": 44.6}, "isochoric_heat_capacity_J_per_K_mol_atoms": {"50 K": 2.7, "100 K": 6.9, "200 K": 14.0, "298 K": 18.3, "600 K": 22.8, "1000 K": 24.1}, "isochoric_specific_heat_at_298_K_J_per_g_K": 0.488, "mean_on_site_force_constant_N_per_m": {"Zn": 77, "Ti": 343, "Te": 729, "O": 234}, "rms_displacement_along_one_axis_at_298_K_Å": {"Zn": 0.095, "Ti": 0.078, "Te": 0.063, "O": 0.077}, "rms_displacement_along_one_axis_at_0_K_Å": {"Zn": 0.047, "Ti": 0.042, "Te": 0.03, "O": 0.053}, "rms_displacement_by_axis_at_298_K_Å": {"Zn": {"c": 0.093, "perpendicular to c": 0.096}, "Ti": {"c": 0.096, "perpendicular to c": 0.067}, "Te": {"c": 0.069, "perpendicular to c": 0.061}, "O": {"c": 0.078, "perpendicular to c": 0.077}}}, "structure": {"cell": {"a": 5.08, "c": 8.959}, "sites": [["Zn", "2b", 0, 0, 0], ["Ti", "2c", "1/3", "2/3", 0.25], ["Te", "2d", "2/3", "1/3", 0.25], ["O", "12i", 0.0056, 0.3578, 0.6334]], "relaxed_in": "r²SCAN", "starting_structure": "a calculated one from the Alexandria database"}, "ground_state": {"method": "r²SCAN", "program": "dft", "energy_above_hull_meV_per_atom": 44, "magnetic_order": "none"}, "notes_on_the_results": {"notes": ["The zone's boundary is listed only where a wave doubles the cell. The softest mode there has 41% of its kinetic energy on Te, 30% on O, 15% on Ti and 15% on Zn, and moves the atoms mostly perpendicular to c."]}, "run_times": {"this_property": ["r²SCAN single point (18 atoms, 96 k-points): 12 s on 4 vCPUs (AMD EPYC).", "r²SCAN single point, 47 runs: from 10 s (18 atoms, 96 k-points) to 25 s (36 atoms, 48 k-points) on 16 vCPUs (AMD EPYC), summing to 14 min.", "r²SCAN DFPT permittivity and Born charges with their ground state (18 atoms, 48 k-points, further k-points of its own for the field's response): 17 s on 16 vCPUs (AMD EPYC).", "phonopy, phonon spectrum and thermal properties from given force constants (18 atoms): 6 s on 4 vCPUs (AMD EPYC).", "phonopy, phonon density of states from given force constants (18 atoms): 3 s on 4 vCPUs (AMD EPYC).", "phonopy, phonon dispersion from given force constants (18 atoms): 2 s on 4 vCPUs (AMD EPYC).", "Together these used 3.9 vCPU-hours."]}}